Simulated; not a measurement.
{"formula": "Y2Ru2Zn", "space_group": "Immm", "property": "plasma frequency and Fermi velocity", "method": {"name": "r²SCAN", "program": "The DFT code and BoltzTraP2 26.3.1", "known_error": "In our tests on 28 metals, its plasma frequencies missed the measured ones by 13% in the median and were mostly too high, most of all in the magnets Fe and FeSn, at 1.7 and 2.6 times the measured."}, "notes": ["BoltzTraP2 interpolated the bands from 2293 irreducible k-points. The sums over the Fermi surface are at 300 K, without spin–orbit coupling. The plasma frequency is Drude's, unscreened. All electrons are taken to have one mean free path λ, which isn't calculated. Correlations that make electrons heavier are left out.", "These are the figures of the magnetic order that is given, and can change much with that order."], "caution": "The crystal's structure or ground state is in some doubt; see the notes after the results.", "values": {"plasma_frequency_eV": 4.53, "rms_fermi_velocity_1e5_m_per_s": 4.81, "resistivity_times_mean_free_path_1e-16_ohm_m2": 12.4, "lowest_plasma_frequency_eV": 3.48, "highest_plasma_frequency_eV": 5.55, "resistivity_times_mean_free_path_along_best_axis_1e-16_ohm_m2": 9.0, "resistivity_times_mean_free_path_along_worst_axis_1e-16_ohm_m2": 19.0, "spin_polarisation_of_current_percent": -7}, "structure": {"cell": {"a": 4.318, "b": 5.487, "c": 8.404}, "sites": [["Y", "4i", 0, 0, 0.2962], ["Ru", "4g", 0, 0.2749, 0], ["Zn", "2b", 0, 0.5, 0.5]], "relaxed_in": "r²SCAN", "starting_structure": "a calculated one from the Open Quantum Materials Database"}, "ground_state": {"method": "r²SCAN", "program": "dft", "energy_above_hull_meV_per_atom": 8, "magnetic_order": "ferromagnetic", "kind_of_order_is_decided_in_this_method": false}, "notes_on_the_results": {"notes": ["The plasma frequency is 5.55 eV along b, 4.33 along a and 3.48 along c, with a root mean square of 4.53.", "The resistivity times λ is 9.00 × 10⁻¹⁶ Ω m² along b, 12.8 along a and 19.0 along c, with a harmonic mean of 12.4.", "The mean plasma frequency is 3.09 eV for the majority spin and 3.31 eV for the minority spin, which add in squares. In these sums the two spins have 0.33 and 0.35 states per eV and atom, with root-mean-square velocities of 4.71 and 4.90 × 10⁵ m/s. With one relaxation time, the current's spin polarisation is 7%, in favour of the minority spin.", "The remaining notes are on the crystal's structure and ground state.", "The magnetic order is undecided, since the lowest states are too close to rank with confidence. DFT often gives a metal weak moments that the real one lacks, so this one's may not be real."]}, "run_times": {"this_property": ["r²SCAN single point with band energies, 8 runs (5 atoms, 1,024 k-points, spin-polarised): from 15 s (bands at 320 k-points) to 25 s (bands at 887 k-points) on 16 vCPUs (AMD EPYC), summing to 2.7 min.", "BoltzTraP2, band interpolation and Boltzmann transport, 4 runs (5 atoms, 10 bands): from 10 s (320 irreducible k-points) to 37 s (2,293 irreducible k-points) on 4 vCPUs (AMD EPYC), summing to 74 s.", "Together these used 48 vCPU-minutes."]}}